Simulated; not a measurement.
{"step": "HCOOH* → HCO* + OH*", "covered_by": "acac*, 3 in the cell, or 1.9 a nm²", "abbreviations": {"acac": "acetylacetonate, C5H7O2"}, "face": "Rh(111)", "about": "Part of a network of reactions for the thermal atomic layer deposition of Rh on itself. The slab was cut from the crystal at rev-vdW-DF2's lattice (a = 3.811 Å), and is 6.6 Å thick, with its lowest 50% of atoms held. In rev-vdW-DF2's tests of this slab with Cl, CO and an adatom, a finer k-mesh than the energies' moved an energy of adsorption by up to 0.01 eV (0.6%), a wider cell (where the site was the same) by 0.04 eV (2.1%), and more held layers by 0.06 eV (3.0%), where the percentages are of those energies' mean size. The clean slab has no moment in rev-vdW-DF2, but r²SCAN+rVV10 has a magnetic state that is 3 meV an atom lower, which isn't used.", "method": "Plane-wave PAW DFT in our DFT code. rev-vdW-DF2 made the structures and vibrations, from starts that learned potentials proposed, and r²SCAN+rVV10, optB88-vdW and RPBE are single points on those structures. optB88-vdW is close kin to rev-vdW-DF2, so their agreement shows little. RPBE has no dispersion, so it binds large fragments too weakly, to the slab and to each other. A star marks what is adsorbed. Energies are electronic, with no zero-point energy unless they say so. PET-MAD ran with D3 dispersion. The slab is Rh100, with its lowest 50 atoms held, in a cell of 1.57 nm² by 25 Å, with a dipole correction. Its k-mesh is 2×2 shifted for structures and 3×3 for energies, which are extrapolated from a Gaussian smearing of 0.2 eV. Each energy had a search for lower electronic states. rev-vdW-DF2's also tested for a magnet, and the other methods have spin only where it found one. In a bond or a structure the slab's atoms are marked (s) and the layer's (l), and z is from the slab's highest atom under the layer alone. Atoms count as bonded within 1.22 times the sum of their covalent radii plus 0.1 Å, and hollows of different stacking aren't told apart. Wavenumbers are with the slab held still, so by the reduced mass the stretch of a bond to one of its atoms is too low, by up to about half where that atom is much the lighter. The layer is held still too, so the stretch of a heavy atom's bond to one of its light atoms can be several times too low. The layer's copies are spectators, and whatever the equation names is added to them. Every structure has that same count, which stay whole on the slab but are arranged anew, and its energy is taken against the layer alone, as its own search arranged it, which needn't be the lowest way. What is added can squeeze the spectators into the rest of a small cell, which can cost more than on a wide face at this coverage. Only a metal atom that is added, bare or in a complex, may bond to spectators, and not if one of its ligands is their like. Any other bond to one counts as another species, and so as another step. Whether such a layer would form, or last at a process's temperature, isn't tested here. Each reactant and product is at its lowest found, in a cell of its own with the whole layer.", "the_layer_alone_in_rev-vdW-DF2": {"copies_by_their_bonds": {"C to 1 Rh (×3); O to 1 Rh; O to 2 Rh": 3}}, "search": "The learned potential PET-MAD began 18 scans and 40 guesses with the bonds half made, tried tops in 64 further arrangements of the spectators, and refined the lowest. DFT tried 3 of its lowest paths, and a lower one may exist. Moves between sites, of the spectators too, are taken to be faster than the step.", "known_errors": ["Against 15 barriers of small molecules on Ru, Rh, Ir and NiAl, derived from measurements (three are those of functionals that match molecular beams, one of them RPBE), the mean absolute error was 0.41 eV (46% of the mean size) in rev-vdW-DF2, 0.50 (55%) in r²SCAN+rVV10, 0.35 (39%) in optB88-vdW and 0.16 (18%) in RPBE. On average rev-vdW-DF2 put the 7 from the gas 0.56 eV (77%) too low, the 5 splittings on the surface 0.29 eV (31%) too low and the 3 recombinations 0.28 eV (22%) too high. In rev-vdW-DF2, 29 differences between them of over 0.2 eV (0.87 on average) were 58% off, and 86% had the right sign. So rev-vdW-DF2 missed our pass mark (0.2 eV and 25%, with differences under 50% off and 85% right in sign). RPBE met it. Trends between faces are barely tested. No measured case had a halogen, a precursor or a large ligand, or was on Mo or a silicide.", "That check is of clean faces. Among spectators only two values were checked, water's binding among O on Ru and CO's barrier to burning among O on Rh (with 0.44 of a layer, against the measured 0.5), and the mean absolute error was 0.18 eV (20% of the mean size) in rev-vdW-DF2, 0.33 (37%) in r²SCAN+rVV10, 0.18 (21%) in optB88-vdW and 0.27 (30%) in RPBE. These are too few for a pass.", "A lower arrangement may exist. A fragment that is no step's reactant has seldom had such a start.", "Of 161 random states and tops on covered faces, a search twice as long from another seed found one lower by over 0.1 eV for 29 (18%), by 1.12 eV at most, and only a higher one for 25. It found one for 1 of the 2 that had none.", "In 14 random cases with no spin in the narrower cells, VASP's r²SCAN+rVV10 gave the saddles' heights over their two ends within 0.008 eV of this program's on average (1.0% of their mean size), and 0.04 eV at worst."], "outcome": "The top is a saddle that was converged on DFT's forces, with a negative curvature along its mode. DFT relaxations from its two sides gave the structures before and after it. Those could stop at 0.05 eV/Å, so either may be a shelf and no true minimum.", "top_above_the_reactants_eV": {"covered": {"rev-vdW-DF2": 0.38, "r²SCAN+rVV10": 0.34, "optB88-vdW": 0.37, "RPBE": 0.67, "range": "0.33 eV, 75% of their mean size (0.04 eV without RPBE)"}}, "top_above_the_free_molecule_eV": {"covered": {"rev-vdW-DF2": -0.42, "r²SCAN+rVV10": -0.67, "optB88-vdW": -0.52, "RPBE": 0.75, "range": "1.42 eV, 241% of their mean size (0.25 eV without RPBE)", "signs": "differ, but only by RPBE's"}, "clean": {"rev-vdW-DF2": -0.22, "r²SCAN+rVV10": -0.48, "optB88-vdW": -0.27, "RPBE": 0.71}}, "top_above_the_products_eV": {"covered": {"rev-vdW-DF2": 0.45, "r²SCAN+rVV10": 0.54, "optB88-vdW": 0.41, "RPBE": 0.32, "range": "0.22 eV, 51% of their mean size (0.13 eV without RPBE)"}, "clean": {"rev-vdW-DF2": 0.56, "r²SCAN+rVV10": 0.67, "optB88-vdW": 0.5, "RPBE": 0.4}}, "reaction_energy_eV": {"covered": {"rev-vdW-DF2": -0.07, "r²SCAN+rVV10": -0.2, "optB88-vdW": -0.05, "RPBE": 0.35, "range": "0.55 eV, 328% of their mean size (0.15 eV without RPBE)", "signs": "differ, but only by RPBE's"}}, "rise_of_the_top_from_the_clean_face_eV": {"rev-vdW-DF2": -0.21, "r²SCAN+rVV10": -0.19, "optB88-vdW": -0.25, "RPBE": 0.04, "range": "0.29 eV, 168% of their mean size (0.06 eV without RPBE)", "signs": "differ, but only by RPBE's"}, "rates": {"about": "By transition-state theory, at kT/h over the highest in free energy of the top and the two sides, with no tunnelling, diffusion or count of equivalent paths. Where two fragments meet, a constant is per site, and is to be multiplied by both coverages. The adsorbate's atoms vibrate harmonically on a rigid slab, with imaginary modes and those under 50 cm⁻¹ raised to that, which understates the entropy of what is loosely bound. They leave out the layer's own vibrations and the entropy of its arrangements.", "°C": [200, 300, 400], "forward": {"rev-vdW-DF2_zero_point_change_to_the_top_eV": -0.06, "rev-vdW-DF2_prefactor_over_the_top_at_300_°C_per_s": "7.5e+11", "log10_rate_constant_per_s": {"rev-vdW-DF2": [8.4, 9.1, 9.5], "r²SCAN+rVV10": [8.8, 9.4, 9.8], "optB88-vdW": [8.5, 9.1, 9.6], "RPBE": [5.3, 6.4, 7.3], "range": [3.5, 3.0, 2.5], "range_without_RPBE": [0.4, 0.3, 0.3]}}, "backward": {"rev-vdW-DF2_zero_point_change_to_the_top_eV": -0.01, "rev-vdW-DF2_prefactor_over_the_top_at_300_°C_per_s": "4.4e+12", "log10_rate_constant_per_s": {"rev-vdW-DF2": [8.0, 8.8, 9.4], "r²SCAN+rVV10": [7.0, 8.0, 8.7], "optB88-vdW": [8.3, 9.1, 9.6], "RPBE": [9.3, 9.9, 10.3], "range": [2.3, 1.9, 1.6], "range_without_RPBE": [1.3, 1.1, 0.9]}}, "from_the_gas": {"about": "Of an ideal gas that is trapped at every collision, and then either leaves or takes this step, on 15 sites a nm². It assumes a free way to where the path begins, which may be a ready hole in the layer, so the real chance may be orders of magnitude lower.", "collisions_per_site_and_s_at_10_Pa": [12000.0, 11000.0, 10000.0], "log10_chance_per_collision_if_the_way_in_is_free": {"rev-vdW-DF2": [-0.5, -1.0, -1.5], "r²SCAN+rVV10": [0.0, 0.0, -0.2], "optB88-vdW": [-0.1, -0.4, -0.8], "RPBE": [-12.8, -11.3, -10.3], "range": [12.8, 11.3, 10.1], "range_without_RPBE": [0.5, 1.0, 1.3]}}}, "in_rev-vdW-DF2": {"apart": {"HCOOH*": "O to 1 Rh", "HCO*": "C to 1 Rh; O to 1 Rh", "OH*": "O to 2 Rh"}, "along_the_path": {"before": {"eV_against_the_top_on_the_structures_mesh": -0.23, "parting_C2–O4_Å": 1.47, "bonded": "O to 1 Rh (×2); C to 1 Rh"}, "top": {"eV_against_the_top_on_the_structures_mesh": 0.0, "parting_C2–O4_Å": 1.96, "bonded": "O to 1 Rh (×2); C to 1 Rh"}, "after": {"eV_against_the_top_on_the_structures_mesh": -0.17, "parting_C2–O4_Å": 2.79, "bonded": "O to 1 Rh (×2); C to 1 Rh"}}, "at_the_top": {"bonds_to_the_slab_Å": {"O1–Rh(s)": [2.13], "C2–Rh(s)": [2.0], "O4–Rh(s)": [2.04]}, "own_bonds_Å": {"O1–C2": 1.27, "C2–H3": 1.11, "O4–H5": 0.99}, "bader_charge_e": -0.55, "bader_charges_e": {"O1": -1.05, "C2": 0.8, "H3": 0.08, "O4": -0.94, "H5": 0.57}, "work_function_eV": {"the_layer_alone": 4.37, "with_it": 4.37}, "wavenumbers_cm-1": "282i 145 172 214 342 420 427 534 766 856 923 1134 1325 2910 3345", "to_the_nearest_spectators_Å": ["H5–O(l) 1.92", "O1–H(l) 2.37", "O1–H(l) 2.62"], "structure_Å": "O1 0.00 0.00 1.90; C2 -1.18 -0.44 1.79; H3 -1.86 -0.40 2.66; O4 -0.79 -2.35 1.88; H5 -1.51 -2.99 2.13; Rh(s) 0.68 -0.17 -0.11; Rh(s) -1.99 -0.24 -0.03; Rh(s) -0.67 -2.54 -0.14; O(l) -2.47 -4.64 1.92; H(l) 1.94 -0.67 3.07; H(l) -0.59 2.45 2.61"}}, "notes": ["Some of the clean face's values are from a cell of another width."], "doubts": ["The barrier to getting through the layer from the gas has no estimate here, and may be what limits this step.", "Some of these results are doubtful; see the notes after them."], "notes_on_the_results": {"doubts": ["In rev-vdW-DF2 1 of 3 starts of HCO* on the clean face didn't stay as they were. The lowest of those became CO* + H*, 1.05 eV below the given state, which may be short-lived."]}, "run_times": ["a search for a fragment's layers with the learned potential PET-MAD (226 atoms): 5,466 s on 16 vCPUs (AMD EPYC).", "anneals by molecular dynamics, and relaxations with a learned potential, and not DFT (142 atoms): 129 s on one shared H100.", "relaxations with a learned potential, and not DFT (142 atoms): 2 s on one shared H100.", "rev-vdW-DF2 relaxation of a slab in our DFT code, 4 runs (142 atoms): 173 to 250 s each on 16 vCPUs (AMD EPYC).", "a run of our DFT code that needed more memory (142 atoms): 953 s on 16 vCPUs (AMD EPYC).", "rev-vdW-DF2 single point on a slab in our DFT code, with a search for lower electronic states (142 atoms): 484 s on 32 vCPUs (AMD EPYC).", "a search for a fragment's poses with the learned potential PET-MAD (105 atoms): 525 s on 16 vCPUs (AMD EPYC).", "a search for a step's saddles with the learned potential PET-MAD, 2 runs (105 to 147 atoms): 1,330 to 1,988 s each on 16 vCPUs (AMD EPYC, Intel Xeon).", "a search for a fragment's poses among spectators with the learned potential PET-MAD (147 atoms): 821 s on 16 vCPUs (AMD EPYC).", "rev-vdW-DF2 search for a saddle and its ends in our DFT code, with the learned potential PET-MAD choosing the steps (147 atoms): 2,412 s on 16 vCPUs (Intel Xeon).", "rev-vdW-DF2 single point on a slab in our DFT code, with a search for lower electronic states, 3 runs (142 to 147 atoms): 87 to 978 s each on 16 vCPUs (AMD EPYC).", "r²SCAN+rVV10 single point on a slab in our DFT code, with a search for lower electronic states, 2 runs (142 to 147 atoms): 516 to 871 s each on 16 vCPUs (AMD EPYC, Intel Xeon).", "optB88-vdW single point on a slab in our DFT code, with a search for lower electronic states, 2 runs (142 to 147 atoms): 153 to 456 s each on 16 vCPUs (AMD EPYC, Intel Xeon).", "RPBE single point on a slab in our DFT code, with a search for lower electronic states, 2 runs (142 to 147 atoms): 143 to 180 s each on 16 vCPUs (AMD EPYC, Intel Xeon).", "rev-vdW-DF2 force constants of an adsorbate by finite differences in our DFT code (147 atoms): 1,163 s on 16 vCPUs (AMD EPYC)."]}